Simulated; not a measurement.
{"formula": "CaCu10In", "space_group": "Pmmm", "property": "orbital make-up of the electronic states", "method": {"name": "r²SCAN, with Löwdin's projections of the states", "program": "our DFT code", "known_error": "In our tests on 61 crystals, our DFT code and VASP agreed within 0.05 eV on a centre and 1 point on a share nine times in ten, but another choice of orbitals often changes a share by 10 to 60% of itself, and typically moves a centre by 0.1 eV, or by 0.3 for an early metal's d and 0.7 for a metal's p."}, "notes": ["Our DFT code projects the states on free atoms' orbitals, made orthogonal by Löwdin's method, and our own script averages over energy, so counts and shares are approximate.", "A shell's centre is the mean energy of the middle 80% of its filled states, over all its element's atoms, and its marks are the means around their 10% and 90% points. Its count includes its share of the bonds, so a formally empty shell has one too.", "Energies are from the Fermi level, and states are counted down to −12 eV, or −17 for In 5s and In 5p. A shell may have gaps between its marks, so its centre is a mean and needn't be a level. Weight in a distant band can pull a mark far out, and the centre too.", "Densities of states are of both spins, and are converged to about 5%, except beside narrow peaks and in dips. Those at the Fermi level are averaged over about 0.1 eV, so beside a steep edge they take in its tail.", "The empty d shell of Ca is projected on for the shares, and not for the counts.", "The d shell of Ca is wide enough to take in part of the neighbours' states, so its weight at the Fermi level can be too high.", "These states are calculated without spin–orbit coupling, which would split In 5p."], "caution": "Some of these results are doubtful; see the notes after them.", "structure": {"cell": {"a": 4.055, "b": 4.923, "c": 8.576}, "sites": [["Ca", "1a", 0, 0, 0], ["Cu", "1d", 0.5, 0, 0.5], ["Cu", "1f", 0.5, 0.5, 0], ["Cu", "2q", 0, 0, 0.3432], ["Cu", "2r", 0, 0.5, 0.1802], ["Cu", "4v", 0.5, 0.2497, 0.2522], ["In", "1g", 0, 0.5, 0.5]], "relaxed_in": "r²SCAN", "starting_structure": "a calculated one from the Alexandria database"}, "values": {"filled_shells": {"Cu 3d": {"electrons_per_atom": 9.8, "centre_eV": -3.09, "lower_mark_eV": -4.4, "upper_mark_eV": -2.0}, "In 5s": {"electrons_per_atom": 1.4, "centre_eV": -5.52, "lower_mark_eV": -8.6, "upper_mark_eV": -1.1}, "In 5p": {"electrons_per_atom": 2.5, "centre_eV": -3.59, "lower_mark_eV": -7.0, "upper_mark_eV": -0.3}}, "states_at_the_fermi_level_per_eV_per_atom": 0.35, "mean_states_per_eV_per_atom_in_ranges_from_the_fermi_level": {"−1.5 to 0 eV": 0.33, "−0.3 to 0 eV": 0.34, "0 to 0.3 eV": 0.32, "0 to 1.5 eV": 0.33}, "shares_at_the_fermi_level_percent": {"Cu 3d": 25, "In 5p": 19, "Ca 3d": 7, "In 5s": 3, "the rest": 46}, "states_at_the_fermi_level_per_eV_per_atom_of_its_element": {"Ca 3d": 0.29, "Cu 3d": 0.11, "In 5s": 0.12, "In 5p": 0.79}}, "ground_state": {"method": "r²SCAN", "program": "our DFT code", "energy_above_hull_meV_per_atom": 70, "magnetic_order": "none"}, "notes_on_the_results": {"notes": ["Within 1.5 eV of the Fermi level the density of states, per eV and atom and averaged over about 0.1 eV, is highest (0.50) at the lower end of that range. Within 1.5 eV of the Fermi level it is lowest (0.30) at the upper end of that range.", "The rest of the states lies in shells that aren't named, such as most elements' outer s, or in no orbital, as between the atoms. At the Fermi level it is so large that the named shells are a poor description. Most metals' empty p shells aren't projected on, so their neighbours' counts and shares take in part of that weight."]}, "run_times": {"this_property": ["Our DFT code, r²SCAN single point with density of states, 2 runs (12 atoms, 252 k-points, 1,792-point k-mesh for the density of states): 73 to 96 s each on 16 vCPUs (Intel Xeon).", "Of these, the runs added for the analysis of the shells (methods run: r²SCAN) used 19 vCPU-minutes.", "Of these, the runs added for the analysis of the Fermi level (methods run: r²SCAN) used 26 vCPU-minutes.", "A calculation may also rest on runs that weren't added for it."]}}